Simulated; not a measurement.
{"material": "amorphous Hf₀.₅Mg₀.₅O₁.₂₉N₀.₁₄ on GaN", "family": "amorphous insulators on GaN and silicon carbide", "design": {"channel": "GaN", "host": "Mg", "guest": "Hf", "share": 0.5, "nitrogen": 0.1}, "what": "one periodic stack of amorphous Hf₀.₅Mg₀.₅O₁.₂₉N₀.₁₄ and GaN(0001), with two interfaces", "formula": "Ga120Hf24Mg24H18N128O69", "method": "Quenched from the melt with the learned potential PET-MAD, and partly relaxed in r²SCAN with the channel's inner planes held. The barriers use this stack's line-up, HSE06 edges for the channel, and dielectric-dependent PBE0 edges for the vibrating glass. The channel is two mirrored halves, whose backs are capped with hydrogen and face each other across a gap.", "check_against_measurements": {"summary": "Barriers for holes were compared with 18 photoemission values from three groups, mostly of simple oxides on GaN. A change of insulator within one group's values was 0.63 eV off, against 1.03 eV for predicting no change, but among the metal oxides alone it was hardly better than predicting no change. Barriers for electrons failed the same check (1.6 eV off, no better than no change), and oxynitrides, the interface's own dipole and the other properties are unchecked.", "properties": {"barrier for holes": {"bar": "missed, with an error in a change of 0.63 eV, where 0.5 was allowed and predicting no change gives 1.03", "least_change_taken_as_resolved": "0.65 eV"}}, "failed": {"barrier for electrons": "an error in a change of 1.63 eV, against a bar of 0.50 and 1.60 for predicting no change"}}, "known_limit": "Against 12 measured cases on GaN and SiC, ten of this method's conduction edges were within about 0.8 eV, as often high as low. MgO's was about 3 eV too low, and that of an oxide of Al and Ti 1.5 eV too high. So a change in the barrier for electrons between insulators was no better than predicting none.", "caveats": ["By our own rule, a cell is partly crystallised if its cations' strongest Bragg peak is over half a perfect crystal's. Glassy ones have 0.15 to 0.4 of it, and some lie between.", "The hybrid's gaps of these glasses can miss those of real films by about 2 eV either way. Silica's is 9.9 eV against a measured 8.9 (Afanas'ev and Stesmans, 2000), and MgO's barriers on GaN are 2.3 eV for holes and 0.1 for electrons, against a measured 1.2 and 2.8 (Supardan and colleagues, 2019)."], "why_null": "On GaN, this method put the conduction edge about 3 eV too low for MgO, and 1.5 eV too high for an oxide of Al and Ti, so it gives no barrier for electrons for insulators like those.", "against_photoemission": "This very pair wasn't compared. In the check's HfO₂ on GaN, the barrier for holes is 0.31 eV above the median of 2 series of measurements (whose values span 1.3 eV). In the check's MgO on GaN, the insulator's conduction edge over the channel's valence edge is 2.91 eV below one group's measured value, and the barrier for holes is 1.12 eV above one group's measured value. Nitrogen moves the valence edge, and this design may miss by another amount.", "quench_ps": 13.8, "partly_crystallised": false, "strongest_bragg_peak_of_the_cations": 0.383, "barriers_ev": {"electrons": null, "holes": 0.849}, "r2scan_gap_at_one_k_point_ev": 2.038, "largest_force_left_ev_angstrom": 0.084, "structure_from_learned_potential": {"lattice_angstrom": [[9.567, 5.524, 0.0], [-9.567, 5.524, 0.0], [0.0, 0.0, 46.069]], "sites_fractional": [["Ga", 0.9996, 0.5022, 0.6082], ["Ga", 0.1623, 0.8328, 0.6075], ["Ga", 0.9955, 0.9977, 0.6065], ["Ga", 0.1669, 0.3358, 0.6095], ["Ga", 0.3324, 0.6679, 0.6112], ["Ga", 0.3335, 0.1689, 0.6082], ["Ga", 0.4994, 0.4977, 0.6103], ["Ga", 0.6624, 0.8325, 0.6098], ["Ga", 0.4974, 0.0006, 0.6074], ["Ga", 0.6661, 0.3301, 0.6084], ["Ga", 0.8312, 0.6664, 0.6068], ["Ga", 0.8287, 0.1617, 0.6094], ["N", 0.1668, 0.6679, 0.595], ["N", 0.3296, 0.0001, 0.5947], ["N", 0.164, 0.1669, 0.5952], ["N", 0.3331, 0.5009, 0.5956], ["N", 0.4972, 0.8327, 0.5949], ["N", 0.4997, 0.332, 0.5947], ["N", 0.6643, 0.6674, 0.5953], ["N", 0.8295, 0.9976, 0.5949], ["N", 0.6662, 0.165, 0.5948], ["N", 0.8326, 0.5001, 0.5946], ["N", 0.9966, 0.8326, 0.594], ["N", 0.997, 0.3315, 0.5958], ["Ga", 0.1675, 0.6667, 0.5527], ["Ga", 0.333, 0.0002, 0.5523], ["Ga", 0.1668, 0.1674, 0.5525], ["Ga", 0.3337, 0.5006, 0.5532], ["Ga", 0.4993, 0.8325, 0.5528], ["Ga", 0.5001, 0.3336, 0.5526], ["Ga", 0.6656, 0.6668, 0.5528], ["Ga", 0.832, 0.9995, 0.5525], ["Ga", 0.6669, 0.1666, 0.5524], ["Ga", 0.8334, 0.4998, 0.5523], ["Ga", 0.9997, 0.8331, 0.5518], ["Ga", 0.9998, 0.3329, 0.553], ["N", 0.0, 0.5, 0.5388], ["N", 0.1667, 0.8333, 0.5388], ["N", 0.0, 0.0, 0.5388], ["N", 0.1667, 0.3333, 0.5388], ["N", 0.3333, 0.6667, 0.5388], ["N", 0.3333, 0.1667, 0.5388], ["N", 0.5, 0.5, 0.5388], ["N", 0.6667, 0.8333, 0.5388], ["N", 0.5, 0.0, 0.5388], ["N", 0.6667, 0.3333, 0.5388], ["N", 0.8333, 0.6667, 0.5388], ["N", 0.8333, 0.1667, 0.5388], ["Ga", 0.0, 0.5, 0.4963], ["Ga", 0.1667, 0.8333, 0.4963], ["Ga", 0.0, 0.0, 0.4963], ["Ga", 0.1667, 0.3333, 0.4963], ["Ga", 0.3333, 0.6667, 0.4963], ["Ga", 0.3333, 0.1667, 0.4963], ["Ga", 0.5, 0.5, 0.4963], ["Ga", 0.6667, 0.8333, 0.4963], ["Ga", 0.5, 0.0, 0.4963], ["Ga", 0.6667, 0.3333, 0.4963], ["Ga", 0.8333, 0.6667, 0.4963], ["Ga", 0.8333, 0.1667, 0.4963], ["N", 0.1667, 0.6667, 0.4824], ["N", 0.3333, 1.0, 0.4824], ["N", 0.1667, 0.1667, 0.4824], ["N", 0.3333, 0.5, 0.4824], ["N", 0.5, 0.8333, 0.4824], ["N", 0.5, 0.3333, 0.4824], ["N", 0.6667, 0.6667, 0.4824], ["N", 0.8333, 1.0, 0.4824], ["N", 0.6667, 0.1667, 0.4824], ["N", 0.8333, 0.5, 0.4824], ["N", 0.0, 0.8333, 0.4824], ["N", 1.0, 0.3333, 0.4824], ["Ga", 0.1667, 0.6667, 0.4399], ["Ga", 0.3333, 1.0, 0.4399], ["Ga", 0.1667, 0.1667, 0.4399], ["Ga", 0.3333, 0.5, 0.4399], ["Ga", 0.5, 0.8333, 0.4399], ["Ga", 0.5, 0.3333, 0.4399], ["Ga", 0.6667, 0.6667, 0.4399], ["Ga", 0.8333, 1.0, 0.4399], ["Ga", 0.6667, 0.1667, 0.4399], ["Ga", 0.8333, 0.5, 0.4399], ["Ga", 0.0, 0.8333, 0.4399], ["Ga", 1.0, 0.3333, 0.4399], ["N", 0.0, 0.5, 0.426], ["N", 0.1667, 0.8333, 0.426], ["N", 0.0, 0.0, 0.426], ["N", 0.1667, 0.3333, 0.426], ["N", 0.3333, 0.6667, 0.426], ["N", 0.3333, 0.1667, 0.426], ["N", 0.5, 0.5, 0.426], ["N", 0.6667, 0.8333, 0.426], ["N", 0.5, 0.0, 0.426], ["N", 0.6667, 0.3333, 0.426], ["N", 0.8333, 0.6667, 0.426], ["N", 0.8333, 0.1667, 0.426], ["Ga", 0.0, 0.5, 0.3835], ["Ga", 0.1667, 0.8333, 0.3835], ["Ga", 0.0, 0.0, 0.3835], ["Ga", 0.1667, 0.3333, 0.3835], ["Ga", 0.3333, 0.6667, 0.3835], ["Ga", 0.3333, 0.1667, 0.3835], ["Ga", 0.5, 0.5, 0.3835], ["Ga", 0.6667, 0.8333, 0.3835], ["Ga", 0.5, 0.0, 0.3835], ["Ga", 0.6667, 0.3333, 0.3835], ["Ga", 0.8333, 0.6667, 0.3835], ["Ga", 0.8333, 0.1667, 0.3835], ["N", 0.1667, 0.6667, 0.3696], ["N", 0.3333, 1.0, 0.3696], ["N", 0.1667, 0.1667, 0.3696], ["N", 0.3333, 0.5, 0.3696], ["N", 0.5, 0.8333, 0.3696], ["N", 0.5, 0.3333, 0.3696], ["N", 0.6667, 0.6667, 0.3696], ["N", 0.8333, 1.0, 0.3696], ["N", 0.6667, 0.1667, 0.3696], ["N", 0.8333, 0.5, 0.3696], ["N", 0.0, 0.8333, 0.3696], ["N", 1.0, 0.3333, 0.3696], ["H", 0.3333, 1.0, 0.3475], ["H", 0.1667, 0.1667, 0.3475], ["H", 0.3333, 0.5, 0.3475], ["H", 0.5, 0.8333, 0.3475], ["H", 0.6667, 0.6667, 0.3475], ["H", 0.6667, 0.1667, 0.3475], ["H", 0.8333, 0.5, 0.3475], ["H", 0.0, 0.8333, 0.3475], ["H", 1.0, 0.3333, 0.3475], ["Ga", 0.9994, 0.4985, 0.0011], ["Ga", 0.1675, 0.8332, 0.0016], ["Ga", 0.0029, 0.999, 0.9993], ["Ga", 0.1682, 0.3314, 0.0003], ["Ga", 0.3347, 0.6668, 0.0015], ["Ga", 0.336, 0.1681, 0.9979], ["Ga", 0.5001, 0.4986, 0.0002], ["Ga", 0.6676, 0.8334, 0.0004], ["Ga", 0.4999, 0.0015, 0.0017], ["Ga", 0.6709, 0.3414, 0.9977], ["Ga", 0.8361, 0.6669, 0.9971], ["Ga", 0.8348, 0.1674, 0.0005], ["N", 0.1678, 0.664, 0.015], ["N", 0.3355, 0.0041, 0.0143], ["N", 0.1696, 0.1665, 0.0133], ["N", 0.3333, 0.499, 0.0138], ["N", 0.5006, 0.8346, 0.0142], ["N", 0.5008, 0.3329, 0.0132], ["N", 0.6674, 0.6659, 0.0133], ["N", 0.8355, 0.0002, 0.0131], ["N", 0.6679, 0.1702, 0.0133], ["N", 0.8353, 0.5023, 0.0139], ["N", 0.9986, 0.8325, 0.0142], ["N", 0.0027, 0.3324, 0.0141], ["Ga", 0.1666, 0.6662, 0.0569], ["Ga", 0.3335, 0.0011, 0.0565], ["Ga", 0.1674, 0.1663, 0.056], ["Ga", 0.3335, 0.4996, 0.0565], ["Ga", 0.5003, 0.8336, 0.0567], ["Ga", 0.5002, 0.3327, 0.0558], ["Ga", 0.6675, 0.6663, 0.0558], ["Ga", 0.8341, 0.0001, 0.056], ["Ga", 0.6671, 0.1681, 0.056], ["Ga", 0.8332, 0.5006, 0.056], ["Ga", 0.9989, 0.8326, 0.0561], ["Ga", 0.0006, 0.3334, 0.0565], ["N", 0.0, 0.5, 0.0703], ["N", 0.1667, 0.8333, 0.0703], ["N", 0.0, 0.0, 0.0703], ["N", 0.1667, 0.3333, 0.0703], ["N", 0.3333, 0.6667, 0.0703], ["N", 0.3333, 0.1667, 0.0703], ["N", 0.5, 0.5, 0.0703], ["N", 0.6667, 0.8333, 0.0703], ["N", 0.5, 0.0, 0.0703], ["N", 0.6667, 0.3333, 0.0703], ["N", 0.8333, 0.6667, 0.0703], ["N", 0.8333, 0.1667, 0.0703], ["Ga", 0.0, 0.5, 0.1128], ["Ga", 0.1667, 0.8333, 0.1128], ["Ga", 0.0, 0.0, 0.1128], ["Ga", 0.1667, 0.3333, 0.1128], ["Ga", 0.3333, 0.6667, 0.1128], ["Ga", 0.3333, 0.1667, 0.1128], ["Ga", 0.5, 0.5, 0.1128], ["Ga", 0.6667, 0.8333, 0.1128], ["Ga", 0.5, 0.0, 0.1128], ["Ga", 0.6667, 0.3333, 0.1128], ["Ga", 0.8333, 0.6667, 0.1128], ["Ga", 0.8333, 0.1667, 0.1128], ["N", 0.1667, 0.6667, 0.1266], ["N", 0.3333, 1.0, 0.1266], ["N", 0.1667, 0.1667, 0.1266], ["N", 0.3333, 0.5, 0.1266], ["N", 0.5, 0.8333, 0.1266], ["N", 0.5, 0.3333, 0.1266], ["N", 0.6667, 0.6667, 0.1266], ["N", 0.8333, 1.0, 0.1266], ["N", 0.6667, 0.1667, 0.1266], ["N", 0.8333, 0.5, 0.1266], ["N", 0.0, 0.8333, 0.1266], ["N", 1.0, 0.3333, 0.1266], ["Ga", 0.1667, 0.6667, 0.1691], ["Ga", 0.3333, 1.0, 0.1691], ["Ga", 0.1667, 0.1667, 0.1691], ["Ga", 0.3333, 0.5, 0.1691], ["Ga", 0.5, 0.8333, 0.1691], ["Ga", 0.5, 0.3333, 0.1691], ["Ga", 0.6667, 0.6667, 0.1691], ["Ga", 0.8333, 1.0, 0.1691], ["Ga", 0.6667, 0.1667, 0.1691], ["Ga", 0.8333, 0.5, 0.1691], ["Ga", 0.0, 0.8333, 0.1691], ["Ga", 1.0, 0.3333, 0.1691], ["N", 0.0, 0.5, 0.183], ["N", 0.1667, 0.8333, 0.183], ["N", 0.0, 0.0, 0.183], ["N", 0.1667, 0.3333, 0.183], ["N", 0.3333, 0.6667, 0.183], ["N", 0.3333, 0.1667, 0.183], ["N", 0.5, 0.5, 0.183], ["N", 0.6667, 0.8333, 0.183], ["N", 0.5, 0.0, 0.183], ["N", 0.6667, 0.3333, 0.183], ["N", 0.8333, 0.6667, 0.183], ["N", 0.8333, 0.1667, 0.183], ["Ga", 0.0, 0.5, 0.2255], ["Ga", 0.1667, 0.8333, 0.2255], ["Ga", 0.0, 0.0, 0.2255], ["Ga", 0.1667, 0.3333, 0.2255], ["Ga", 0.3333, 0.6667, 0.2255], ["Ga", 0.3333, 0.1667, 0.2255], ["Ga", 0.5, 0.5, 0.2255], ["Ga", 0.6667, 0.8333, 0.2255], ["Ga", 0.5, 0.0, 0.2255], ["Ga", 0.6667, 0.3333, 0.2255], ["Ga", 0.8333, 0.6667, 0.2255], ["Ga", 0.8333, 0.1667, 0.2255], ["N", 0.1667, 0.6667, 0.2394], ["N", 0.3333, 1.0, 0.2394], ["N", 0.1667, 0.1667, 0.2394], ["N", 0.3333, 0.5, 0.2394], ["N", 0.5, 0.8333, 0.2394], ["N", 0.5, 0.3333, 0.2394], ["N", 0.6667, 0.6667, 0.2394], ["N", 0.8333, 1.0, 0.2394], ["N", 0.6667, 0.1667, 0.2394], ["N", 0.8333, 0.5, 0.2394], ["N", 0.0, 0.8333, 0.2394], ["N", 1.0, 0.3333, 0.2394], ["H", 0.3333, 1.0, 0.2615], ["H", 0.1667, 0.1667, 0.2615], ["H", 0.3333, 0.5, 0.2615], ["H", 0.5, 0.8333, 0.2615], ["H", 0.6667, 0.6667, 0.2615], ["H", 0.6667, 0.1667, 0.2615], ["H", 0.8333, 0.5, 0.2615], ["H", 0.0, 0.8333, 0.2615], ["H", 1.0, 0.3333, 0.2615], ["Hf", 0.3382, 0.4944, 0.9321], ["Hf", 0.8721, 0.8178, 0.8456], ["O", 0.6489, 0.5319, 0.91], ["O", 0.3787, 0.3461, 0.7579], ["O", 0.1765, 0.3417, 0.828], ["O", 0.0101, 0.1601, 0.6977], ["O", 0.1725, 0.9804, 0.9107], ["Mg", 0.4148, 0.6994, 0.7557], ["O", 0.5017, 0.0022, 0.9598], ["O", 0.3977, 0.0471, 0.7348], ["Hf", 0.1567, 0.143, 0.9299], ["Mg", 0.6468, 0.452, 0.8389], ["O", 0.949, 0.7916, 0.805], ["O", 0.8422, 0.3286, 0.9133], ["O", 0.2505, 0.7273, 0.7506], ["O", 0.607, 0.3438, 0.7639], ["N", 0.5599, 0.2004, 0.9037], ["O", 0.3381, 0.6622, 0.9597], ["N", 0.5064, 0.4906, 0.651], ["Mg", 0.5005, 0.336, 0.9322], ["O", 0.3762, 0.5779, 0.7926], ["Hf", 0.4493, 0.0162, 0.8189], ["O", 0.6791, 0.6584, 0.8344], ["O", 0.0206, 0.6734, 0.9128], ["O", 0.6002, 0.8393, 0.7706], ["O", 0.8391, 0.1859, 0.9605], ["Mg", 0.0146, 0.8309, 0.9424], ["O", 0.3174, 0.8517, 0.6921], ["O", 0.3251, 0.8286, 0.9132], ["Mg", 0.003, 0.0006, 0.7282], ["Hf", 0.8068, 0.5182, 0.9272], ["O", 0.8324, 0.6657, 0.6486], ["O", 0.6979, 0.4913, 0.7097], ["O", 0.8054, 0.4734, 0.8124], ["O", 0.0307, 0.6996, 0.7014], ["O", 0.998, 0.7506, 0.8592], ["Hf", 0.7357, 0.2532, 0.8735], ["O", 0.1689, 0.4934, 0.9162], ["N", 0.674, 0.3542, 0.9568], ["O", 0.4535, 0.3392, 0.8493], ["Mg", 0.8217, 0.0141, 0.8949], ["O", 0.7942, 0.1066, 0.861], ["O", 0.4811, 0.0013, 0.6475], ["O", 0.1413, 0.8312, 0.6478], ["O", 0.8635, 0.0232, 0.7479], ["Mg", 0.3276, 0.9924, 0.9404], ["N", 0.3353, 0.674, 0.6525], ["O", 0.8582, 0.2069, 0.8004], ["Hf", 0.2975, 0.6311, 0.8315], ["O", 0.78, 0.8297, 0.8818], ["O", 0.6804, 0.341, 0.648], ["O", 0.1498, 0.9949, 0.6956], ["Hf", 0.9754, 0.8133, 0.6759], ["O", 0.1145, 0.3909, 0.7584], ["Mg", 0.3483, 0.5085, 0.6626], ["Mg", 0.5816, 0.0611, 0.7328], ["O", 0.1715, 0.3228, 0.9584], ["Mg", 0.0974, 0.5541, 0.7681], ["Hf", 0.6693, 0.4908, 0.6664], ["Hf", 0.1008, 0.9829, 0.7936], ["O", 0.3057, 0.0474, 0.797], ["O", 0.9872, 0.9884, 0.6485], ["Hf", 0.754, 0.311, 0.7797], ["O", 0.6573, 0.8592, 0.6495], ["O", 0.4006, 0.5798, 0.8589], ["O", 0.0265, 0.004, 0.9593], ["Hf", 0.2359, 0.36, 0.7834], ["Mg", 0.6965, 0.8397, 0.7324], ["O", 0.9714, 0.393, 0.7058], ["Mg", 0.1634, 0.6811, 0.6685], ["Mg", 0.4176, 0.1828, 0.7647], ["O", 0.1774, 0.6647, 0.8616], ["O", 0.1193, 0.1542, 0.7784], ["Mg", 0.3143, 0.3782, 0.8614], ["O", 0.3396, 0.1692, 0.9565], ["O", 0.8366, 0.1575, 0.6502], ["Hf", 0.9994, 0.3123, 0.9328], ["Hf", 0.146, 0.1506, 0.6682], ["O", 0.315, 0.9857, 0.8557], ["Mg", 0.8504, 0.623, 0.783], ["Hf", 0.568, 0.4953, 0.7419], ["Hf", 0.2223, 0.8661, 0.7288], ["O", 0.4261, 0.829, 0.8233], ["N", 0.1663, 0.3334, 0.6519], ["Hf", 0.9599, 0.2036, 0.8345], ["O", 0.786, 0.4579, 0.8687], ["N", 0.8321, 0.6679, 0.9563], ["Hf", 0.1609, 0.6635, 0.9402], ["O", 0.1055, 0.5683, 0.81], ["O", 0.8501, 0.8538, 0.7006], ["Mg", 0.6557, 0.664, 0.9421], ["O", 0.9051, 0.5073, 0.7595], ["O", 0.6447, 0.8221, 0.9606], ["N", 0.0126, 0.1678, 0.9084], ["O", 0.0136, 0.5051, 0.6486], ["Mg", 0.8115, 0.9912, 0.6757], ["O", 0.4837, 0.4919, 0.9597], ["O", 0.5888, 0.1851, 0.8412], ["O", 0.5792, 0.0955, 0.7843], ["Mg", 0.5922, 0.6926, 0.7979], ["Hf", 0.9717, 0.5494, 0.8435], ["Mg", 0.7414, 0.0366, 0.7764], ["Hf", 0.4925, 0.856, 0.6702], ["Mg", 0.8898, 0.5056, 0.7176], ["O", 0.5009, 0.6714, 0.9143], ["Hf", 0.6632, 0.1813, 0.9381], ["O", 0.6215, 0.9405, 0.7056], ["O", 0.6598, 0.0051, 0.9139], ["Mg", 0.9525, 0.2363, 0.7342], ["Mg", 0.4377, 0.1806, 0.8696], ["Mg", 0.3143, 0.9945, 0.6657], ["O", 0.6892, 0.6328, 0.7699], ["Hf", 0.1854, 0.8324, 0.8819], ["O", 0.008, 0.4918, 0.9605], ["O", 0.9804, 0.0198, 0.8306], ["N", 0.1761, 0.8247, 0.9622], ["O", 0.7664, 0.2105, 0.7445], ["Hf", 0.5129, 0.8437, 0.9337], ["O", 0.951, 0.3663, 0.8544], ["O", 0.3107, 0.1531, 0.6486], ["O", 0.0886, 0.9097, 0.7529], ["Hf", 0.988, 0.3314, 0.6677], ["O", 0.5085, 0.6293, 0.7274], ["O", 0.3276, 0.3323, 0.9087], ["Mg", 0.5911, 0.6487, 0.8778]]}, "structure_after_r2scan": {"lattice_angstrom": [[9.567, 5.524, 0.0], [-9.567, 5.524, 0.0], [0.0, 0.0, 46.069]], "sites_fractional": [["Ga", 0.0007, 0.5032, 0.6084], ["Ga", 0.1634, 0.8335, 0.6079], ["Ga", 0.9965, 0.9986, 0.6069], ["Ga", 0.1691, 0.3369, 0.61], ["Ga", 0.3335, 0.6682, 0.6119], ["Ga", 0.3343, 0.1691, 0.6085], ["Ga", 0.5009, 0.4983, 0.6108], ["Ga", 0.6632, 0.8337, 0.6102], ["Ga", 0.498, 0.0012, 0.6079], ["Ga", 0.667, 0.3316, 0.6088], ["Ga", 0.8321, 0.6672, 0.6077], ["Ga", 0.8298, 0.1629, 0.6094], ["N", 0.168, 0.6688, 0.5952], ["N", 0.3306, 0.0007, 0.5948], ["N", 0.1649, 0.1675, 0.5954], ["N", 0.3349, 0.5019, 0.5959], ["N", 0.4982, 0.8337, 0.5952], ["N", 0.5007, 0.3325, 0.5949], ["N", 0.6659, 0.6687, 0.5957], ["N", 0.8305, 0.9985, 0.595], ["N", 0.6669, 0.1661, 0.5951], ["N", 0.8336, 0.5013, 0.5948], ["N", 0.9972, 0.8331, 0.5944], ["N", 0.9985, 0.3325, 0.5959], ["Ga", 0.1678, 0.6669, 0.5529], ["Ga", 0.3331, 0.0003, 0.5525], ["Ga", 0.1669, 0.1676, 0.5528], ["Ga", 0.3339, 0.5008, 0.5535], ["Ga", 0.4993, 0.8326, 0.5531], ["Ga", 0.5002, 0.3337, 0.5528], ["Ga", 0.6659, 0.667, 0.5532], ["Ga", 0.8321, 0.9995, 0.5527], ["Ga", 0.6669, 0.1667, 0.5527], ["Ga", 0.8335, 0.5001, 0.5526], ["Ga", 0.9996, 0.833, 0.5521], ["Ga", 0.0001, 0.333, 0.5532], ["N", 0.0, 0.5, 0.5388], ["N", 0.1667, 0.8333, 0.5388], ["N", 0.0, 0.0, 0.5388], ["N", 0.1667, 0.3333, 0.5388], ["N", 0.3333, 0.6667, 0.5388], ["N", 0.3333, 0.1667, 0.5388], ["N", 0.5, 0.5, 0.5388], ["N", 0.6667, 0.8333, 0.5388], ["N", 0.5, 0.0, 0.5388], ["N", 0.6667, 0.3333, 0.5388], ["N", 0.8333, 0.6667, 0.5388], ["N", 0.8333, 0.1667, 0.5388], ["Ga", 0.0, 0.5, 0.4963], ["Ga", 0.1667, 0.8333, 0.4963], ["Ga", 0.0, 0.0, 0.4963], ["Ga", 0.1667, 0.3333, 0.4963], ["Ga", 0.3333, 0.6667, 0.4963], ["Ga", 0.3333, 0.1667, 0.4963], ["Ga", 0.5, 0.5, 0.4963], ["Ga", 0.6667, 0.8333, 0.4963], ["Ga", 0.5, 0.0, 0.4963], ["Ga", 0.6667, 0.3333, 0.4963], ["Ga", 0.8333, 0.6667, 0.4963], ["Ga", 0.8333, 0.1667, 0.4963], ["N", 0.1667, 0.6667, 0.4824], ["N", 0.3333, 1.0, 0.4824], ["N", 0.1667, 0.1667, 0.4824], ["N", 0.3333, 0.5, 0.4824], ["N", 0.5, 0.8333, 0.4824], ["N", 0.5, 0.3333, 0.4824], ["N", 0.6667, 0.6667, 0.4824], ["N", 0.8333, 1.0, 0.4824], ["N", 0.6667, 0.1667, 0.4824], ["N", 0.8333, 0.5, 0.4824], ["N", 0.0, 0.8333, 0.4824], ["N", 1.0, 0.3333, 0.4824], ["Ga", 0.1667, 0.6667, 0.4399], ["Ga", 0.3333, 1.0, 0.4399], ["Ga", 0.1667, 0.1667, 0.4399], ["Ga", 0.3333, 0.5, 0.4399], ["Ga", 0.5, 0.8333, 0.4399], ["Ga", 0.5, 0.3333, 0.4399], ["Ga", 0.6667, 0.6667, 0.4399], ["Ga", 0.8333, 1.0, 0.4399], ["Ga", 0.6667, 0.1667, 0.4399], ["Ga", 0.8333, 0.5, 0.4399], ["Ga", 0.0, 0.8333, 0.4399], ["Ga", 1.0, 0.3333, 0.4399], ["N", 0.0, 0.5, 0.426], ["N", 0.1667, 0.8333, 0.426], ["N", 0.0, 0.0, 0.426], ["N", 0.1667, 0.3333, 0.426], ["N", 0.3333, 0.6667, 0.426], ["N", 0.3333, 0.1667, 0.426], ["N", 0.5, 0.5, 0.426], ["N", 0.6667, 0.8333, 0.426], ["N", 0.5, 0.0, 0.426], ["N", 0.6667, 0.3333, 0.426], ["N", 0.8333, 0.6667, 0.426], ["N", 0.8333, 0.1667, 0.426], ["Ga", 0.0, 0.5, 0.3835], ["Ga", 0.1667, 0.8333, 0.3835], ["Ga", 0.0, 0.0, 0.3835], ["Ga", 0.1667, 0.3333, 0.3835], ["Ga", 0.3333, 0.6667, 0.3835], ["Ga", 0.3333, 0.1667, 0.3835], ["Ga", 0.5, 0.5, 0.3835], ["Ga", 0.6667, 0.8333, 0.3835], ["Ga", 0.5, 0.0, 0.3835], ["Ga", 0.6667, 0.3333, 0.3835], ["Ga", 0.8333, 0.6667, 0.3835], ["Ga", 0.8333, 0.1667, 0.3835], ["N", 0.1667, 0.6667, 0.3696], ["N", 0.3333, 1.0, 0.3696], ["N", 0.1667, 0.1667, 0.3696], ["N", 0.3333, 0.5, 0.3696], ["N", 0.5, 0.8333, 0.3696], ["N", 0.5, 0.3333, 0.3696], ["N", 0.6667, 0.6667, 0.3696], ["N", 0.8333, 1.0, 0.3696], ["N", 0.6667, 0.1667, 0.3696], ["N", 0.8333, 0.5, 0.3696], ["N", 0.0, 0.8333, 0.3696], ["N", 1.0, 0.3333, 0.3696], ["H", 0.3333, 1.0, 0.3475], ["H", 0.1667, 0.1667, 0.3475], ["H", 0.3333, 0.5, 0.3475], ["H", 0.5, 0.8333, 0.3475], ["H", 0.6667, 0.6667, 0.3475], ["H", 0.6667, 0.1667, 0.3475], ["H", 0.8333, 0.5, 0.3475], ["H", 0.0, 0.8333, 0.3475], ["H", 1.0, 0.3333, 0.3475], ["Ga", 0.9989, 0.4977, 0.0012], ["Ga", 0.167, 0.8323, 0.0013], ["Ga", 0.0029, 0.9983, 0.9992], ["Ga", 0.1678, 0.3305, 0.0004], ["Ga", 0.3343, 0.666, 0.0015], ["Ga", 0.336, 0.1677, 0.998], ["Ga", 0.4998, 0.4979, 0.0004], ["Ga", 0.6671, 0.8325, 0.0005], ["Ga", 0.4996, 0.0007, 0.0017], ["Ga", 0.6706, 0.3408, 0.9975], ["Ga", 0.8359, 0.666, 0.997], ["Ga", 0.8346, 0.1669, 0.0005], ["N", 0.1675, 0.6632, 0.015], ["N", 0.3353, 0.0034, 0.0142], ["N", 0.1695, 0.1659, 0.0133], ["N", 0.333, 0.4982, 0.0139], ["N", 0.5002, 0.8339, 0.0143], ["N", 0.5008, 0.3324, 0.0133], ["N", 0.6674, 0.6652, 0.0133], ["N", 0.8355, 0.9998, 0.0131], ["N", 0.6678, 0.1695, 0.0132], ["N", 0.8351, 0.5015, 0.0139], ["N", 0.9984, 0.8321, 0.0141], ["N", 0.0026, 0.3317, 0.0141], ["Ga", 0.1665, 0.6661, 0.0568], ["Ga", 0.3334, 0.0011, 0.0564], ["Ga", 0.1674, 0.1662, 0.0559], ["Ga", 0.3333, 0.4995, 0.0564], ["Ga", 0.5001, 0.8336, 0.0567], ["Ga", 0.5002, 0.3326, 0.0557], ["Ga", 0.6676, 0.6662, 0.0558], ["Ga", 0.8341, 0.0, 0.0559], ["Ga", 0.667, 0.1681, 0.0559], ["Ga", 0.8331, 0.5006, 0.0559], ["Ga", 0.9988, 0.8325, 0.056], ["Ga", 0.0006, 0.3334, 0.0564], ["N", 0.0, 0.5, 0.0703], ["N", 0.1667, 0.8333, 0.0703], ["N", 0.0, 0.0, 0.0703], ["N", 0.1667, 0.3333, 0.0703], ["N", 0.3333, 0.6667, 0.0703], ["N", 0.3333, 0.1667, 0.0703], ["N", 0.5, 0.5, 0.0703], ["N", 0.6667, 0.8333, 0.0703], ["N", 0.5, 0.0, 0.0703], ["N", 0.6667, 0.3333, 0.0703], ["N", 0.8333, 0.6667, 0.0703], ["N", 0.8333, 0.1667, 0.0703], ["Ga", 0.0, 0.5, 0.1128], ["Ga", 0.1667, 0.8333, 0.1128], ["Ga", 0.0, 0.0, 0.1128], ["Ga", 0.1667, 0.3333, 0.1128], ["Ga", 0.3333, 0.6667, 0.1128], ["Ga", 0.3333, 0.1667, 0.1128], ["Ga", 0.5, 0.5, 0.1128], ["Ga", 0.6667, 0.8333, 0.1128], ["Ga", 0.5, 0.0, 0.1128], ["Ga", 0.6667, 0.3333, 0.1128], ["Ga", 0.8333, 0.6667, 0.1128], ["Ga", 0.8333, 0.1667, 0.1128], ["N", 0.1667, 0.6667, 0.1266], ["N", 0.3333, 1.0, 0.1266], ["N", 0.1667, 0.1667, 0.1266], ["N", 0.3333, 0.5, 0.1266], ["N", 0.5, 0.8333, 0.1266], ["N", 0.5, 0.3333, 0.1266], ["N", 0.6667, 0.6667, 0.1266], ["N", 0.8333, 1.0, 0.1266], ["N", 0.6667, 0.1667, 0.1266], ["N", 0.8333, 0.5, 0.1266], ["N", 0.0, 0.8333, 0.1266], ["N", 1.0, 0.3333, 0.1266], ["Ga", 0.1667, 0.6667, 0.1691], ["Ga", 0.3333, 1.0, 0.1691], ["Ga", 0.1667, 0.1667, 0.1691], ["Ga", 0.3333, 0.5, 0.1691], ["Ga", 0.5, 0.8333, 0.1691], ["Ga", 0.5, 0.3333, 0.1691], ["Ga", 0.6667, 0.6667, 0.1691], ["Ga", 0.8333, 1.0, 0.1691], ["Ga", 0.6667, 0.1667, 0.1691], ["Ga", 0.8333, 0.5, 0.1691], ["Ga", 0.0, 0.8333, 0.1691], ["Ga", 1.0, 0.3333, 0.1691], ["N", 0.0, 0.5, 0.183], ["N", 0.1667, 0.8333, 0.183], ["N", 0.0, 0.0, 0.183], ["N", 0.1667, 0.3333, 0.183], ["N", 0.3333, 0.6667, 0.183], ["N", 0.3333, 0.1667, 0.183], ["N", 0.5, 0.5, 0.183], ["N", 0.6667, 0.8333, 0.183], ["N", 0.5, 0.0, 0.183], ["N", 0.6667, 0.3333, 0.183], ["N", 0.8333, 0.6667, 0.183], ["N", 0.8333, 0.1667, 0.183], ["Ga", 0.0, 0.5, 0.2255], ["Ga", 0.1667, 0.8333, 0.2255], ["Ga", 0.0, 0.0, 0.2255], ["Ga", 0.1667, 0.3333, 0.2255], ["Ga", 0.3333, 0.6667, 0.2255], ["Ga", 0.3333, 0.1667, 0.2255], ["Ga", 0.5, 0.5, 0.2255], ["Ga", 0.6667, 0.8333, 0.2255], ["Ga", 0.5, 0.0, 0.2255], ["Ga", 0.6667, 0.3333, 0.2255], ["Ga", 0.8333, 0.6667, 0.2255], ["Ga", 0.8333, 0.1667, 0.2255], ["N", 0.1667, 0.6667, 0.2394], ["N", 0.3333, 1.0, 0.2394], ["N", 0.1667, 0.1667, 0.2394], ["N", 0.3333, 0.5, 0.2394], ["N", 0.5, 0.8333, 0.2394], ["N", 0.5, 0.3333, 0.2394], ["N", 0.6667, 0.6667, 0.2394], ["N", 0.8333, 1.0, 0.2394], ["N", 0.6667, 0.1667, 0.2394], ["N", 0.8333, 0.5, 0.2394], ["N", 0.0, 0.8333, 0.2394], ["N", 1.0, 0.3333, 0.2394], ["H", 0.3333, 1.0, 0.2615], ["H", 0.1667, 0.1667, 0.2615], ["H", 0.3333, 0.5, 0.2615], ["H", 0.5, 0.8333, 0.2615], ["H", 0.6667, 0.6667, 0.2615], ["H", 0.6667, 0.1667, 0.2615], ["H", 0.8333, 0.5, 0.2615], ["H", 0.0, 0.8333, 0.2615], ["H", 1.0, 0.3333, 0.2615], ["Hf", 0.338, 0.4928, 0.9324], ["Hf", 0.8725, 0.8151, 0.8464], ["O", 0.6472, 0.5298, 0.9099], ["O", 0.366, 0.3373, 0.7563], ["O", 0.1761, 0.3415, 0.8283], ["O", 0.0088, 0.158, 0.6979], ["O", 0.1733, 0.9793, 0.9101], ["Mg", 0.4165, 0.6967, 0.7569], ["O", 0.5018, 0.0011, 0.9599], ["O", 0.3949, 0.0452, 0.7349], ["Hf", 0.1577, 0.1412, 0.9296], ["Mg", 0.6469, 0.4508, 0.8401], ["O", 0.944, 0.7881, 0.805], ["O", 0.8417, 0.3244, 0.9131], ["O", 0.2517, 0.7258, 0.7515], ["O", 0.5926, 0.3307, 0.7684], ["N", 0.5622, 0.198, 0.9029], ["O", 0.3369, 0.66, 0.96], ["N", 0.5114, 0.4933, 0.6514], ["Mg", 0.5007, 0.3347, 0.932], ["O", 0.3731, 0.5696, 0.7929], ["Hf", 0.4502, 0.0101, 0.818], ["O", 0.6798, 0.6537, 0.836], ["O", 0.0203, 0.6709, 0.9126], ["O", 0.6047, 0.8261, 0.7724], ["O", 0.8396, 0.1851, 0.9606], ["Mg", 0.014, 0.8289, 0.9419], ["O", 0.3198, 0.8521, 0.6927], ["O", 0.3251, 0.8266, 0.9134], ["Mg", 0.0, 0.0022, 0.729], ["Hf", 0.8063, 0.5158, 0.9264], ["O", 0.835, 0.6667, 0.6494], ["O", 0.6787, 0.4653, 0.711], ["O", 0.8043, 0.4689, 0.8138], ["O", 0.041, 0.7105, 0.7021], ["O", 0.0019, 0.7511, 0.8591], ["Hf", 0.7363, 0.2505, 0.8732], ["O", 0.1691, 0.4921, 0.9164], ["N", 0.6739, 0.352, 0.9565], ["O", 0.4523, 0.3335, 0.849], ["Mg", 0.8221, 0.012, 0.8952], ["O", 0.7943, 0.103, 0.861], ["O", 0.4816, 0.0017, 0.6479], ["O", 0.1436, 0.8327, 0.6481], ["O", 0.8564, 0.0273, 0.7477], ["Mg", 0.3275, 0.9906, 0.9405], ["N", 0.3374, 0.6747, 0.6532], ["O", 0.8578, 0.2028, 0.8004], ["Hf", 0.2953, 0.6252, 0.8317], ["O", 0.7832, 0.8275, 0.8829], ["O", 0.6839, 0.3461, 0.6483], ["O", 0.1532, 0.9993, 0.696], ["Hf", 0.9802, 0.8143, 0.677], ["O", 0.1078, 0.3861, 0.7587], ["Mg", 0.3531, 0.5105, 0.6643], ["Mg", 0.5802, 0.0608, 0.7355], ["O", 0.1711, 0.3216, 0.9586], ["Mg", 0.0922, 0.5514, 0.7677], ["Hf", 0.6717, 0.4925, 0.6677], ["Hf", 0.0997, 0.9774, 0.7942], ["O", 0.3049, 0.0397, 0.7968], ["O", 0.9891, 0.991, 0.6487], ["Hf", 0.7461, 0.3038, 0.7827], ["O", 0.6582, 0.8614, 0.6498], ["O", 0.4025, 0.5766, 0.8587], ["O", 0.028, 0.0027, 0.9593], ["Hf", 0.2291, 0.3555, 0.7833], ["Mg", 0.6938, 0.8366, 0.7324], ["O", 0.9741, 0.3912, 0.7058], ["Mg", 0.1632, 0.6807, 0.6696], ["Mg", 0.4019, 0.1761, 0.764], ["O", 0.1785, 0.6609, 0.8621], ["O", 0.1134, 0.1483, 0.7801], ["Mg", 0.3152, 0.3747, 0.8617], ["O", 0.3399, 0.1678, 0.9566], ["O", 0.8392, 0.1593, 0.6501], ["Hf", 0.9998, 0.311, 0.9327], ["Hf", 0.1478, 0.1503, 0.669], ["O", 0.3199, 0.9807, 0.8551], ["Mg", 0.847, 0.6167, 0.7839], ["Hf", 0.5601, 0.4849, 0.7431], ["Hf", 0.2195, 0.8607, 0.7291], ["O", 0.4243, 0.8225, 0.8229], ["N", 0.1704, 0.3349, 0.6523], ["Hf", 0.9605, 0.2013, 0.8347], ["O", 0.7875, 0.4569, 0.8696], ["N", 0.832, 0.6647, 0.9561], ["Hf", 0.1596, 0.6608, 0.9401], ["O", 0.1042, 0.5673, 0.8101], ["O", 0.8509, 0.8531, 0.7014], ["Mg", 0.6552, 0.6619, 0.9422], ["O", 0.8967, 0.4979, 0.7612], ["O", 0.6421, 0.8185, 0.961], ["N", 0.0148, 0.1683, 0.9082], ["O", 0.0163, 0.5052, 0.6486], ["Mg", 0.8175, 0.9909, 0.6751], ["O", 0.4833, 0.4907, 0.9599], ["O", 0.5935, 0.1824, 0.8393], ["O", 0.5856, 0.0784, 0.7832], ["Mg", 0.5883, 0.679, 0.7996], ["Hf", 0.9741, 0.5475, 0.8442], ["Mg", 0.7397, 0.0201, 0.7799], ["Hf", 0.4934, 0.8581, 0.6712], ["Mg", 0.8339, 0.4253, 0.7226], ["O", 0.5002, 0.6697, 0.9145], ["Hf", 0.6636, 0.1787, 0.938], ["O", 0.6143, 0.9356, 0.7076], ["O", 0.6603, 0.002, 0.9145], ["Mg", 0.9452, 0.2334, 0.7347], ["Mg", 0.439, 0.1759, 0.8687], ["Mg", 0.3157, 0.9957, 0.6668], ["O", 0.6804, 0.6158, 0.7718], ["Hf", 0.1886, 0.8314, 0.8818], ["O", 0.0073, 0.4907, 0.9607], ["O", 0.9782, 0.0162, 0.8314], ["N", 0.1757, 0.8233, 0.9619], ["O", 0.7616, 0.235, 0.7418], ["Hf", 0.5118, 0.8413, 0.9338], ["O", 0.9522, 0.3635, 0.8545], ["O", 0.3107, 0.1522, 0.6486], ["O", 0.0881, 0.9107, 0.7532], ["Hf", 0.9913, 0.3323, 0.6676], ["O", 0.5084, 0.6233, 0.7279], ["O", 0.3284, 0.3312, 0.9089], ["Mg", 0.5918, 0.6472, 0.8784]]}, "definitions": "The barrier for holes is the channel's valence edge less the insulator's, and that for electrons is the insulator's conduction edge less the channel's. By our own rule, the glass's valence edge passes over one filled level for every 20 anions, which in oxides usually puts it 0.2 to 0.7 eV under the highest, and with nitrogen can put it further. Its conduction edge passes over up to as many empty levels that are spread over fewer than ten atoms.", "run_times": ["r²SCAN and HSE06 on the channel's crystal (4 atoms): 11 s on 16 vCPUs (Intel Xeon).", "melt, quench and vibrations of the glass with PET-MAD, 6 runs (112 atoms): 1,973 to 2,738 s each on 4 vCPUs (AMD EPYC).", "r²SCAN relaxation of the glass in the DFT code, 6 runs (112 atoms): 167 to 360 s each on 16 vCPUs (AMD EPYC, Intel Xeon).", "levels of the glass in the DFT code, once with HSE06 and twice with dielectric-dependent PBE0, 6 runs (112 atoms): 385 to 897 s each on 16 vCPUs (AMD EPYC, Intel Xeon).", "melt and quench of the insulator on the channel with PET-MAD, 10 runs (293 atoms): 694 to 1,931 s each on 16 vCPUs (AMD EPYC, Intel Xeon).", "r²SCAN relaxation of the stack in the DFT code, 10 runs (383 atoms): 465 to 1,426 s each on 16 vCPUs (Intel Xeon)."]}